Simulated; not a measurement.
{"formula": "CsInO", "space_group": "Cmce", "property": "electric field gradients and quadrupole couplings", "method": {"name": "r²SCAN+rVV10", "program": "dft", "known_error": "In our tests on 74 crystals, 83 quadrupole couplings of various elements lay typically 10% from the measured ones, and within 25% four times in five, though small ones can be far off."}, "notes": ["The gradients are for atoms at rest. Vzz is the tensor's principal value of largest size. A coupling is the size of eQVzz/h, for the isotope's tabulated quadrupole moment Q (Stone, IAEA, INDC(NDS)-0833, 2021).", "Spin–orbit coupling is left out, which can move the gradients at and beside In. In our tests it moved some heavy elements' by next to nothing, and Bi's in Bi₂Se₃ by over half."], "caution": "Some of these results are doubtful; see the notes after them.", "structure": {"cell": {"a": 5.629, "b": 13.262, "c": 8.433}, "sites": [["Cs", "8f", 0, 0.1764, 0.0911], ["In", "8f", 0, 0.0448, 0.6714], ["O", "8f", 0, 0.1029, 0.4354]], "relaxed_in": "r²SCAN+rVV10", "starting_structure": "a calculated one from the Open Quantum Materials Database"}, "values": {"sites": {"Cs": {"Vzz_1e21_V_per_m2": 7.16, "asymmetry": 0.78, "isotope": "133Cs", "quadrupole_coupling_size_MHz": 0.594, "highest_NQR_line_MHz": 0.119}, "In": {"Vzz_1e21_V_per_m2": -13.0, "asymmetry": 0.55, "Vzz_axis": "at 39° to its shortest bond (to O)", "isotope": "115In", "quadrupole_coupling_size_MHz": 243, "highest_NQR_line_MHz": 39.5}, "O": {"Vzz_1e21_V_per_m2": -5.33, "asymmetry": 0.91, "isotope": "17O", "quadrupole_coupling_size_MHz": 3.3, "highest_NQR_line_MHz": 0.885}}}, "ground_state": {"method": "r²SCAN+rVV10", "program": "dft", "energy_above_hull_meV_per_atom": 0, "magnetic_order": "none"}, "notes_on_the_results": {"notes": ["By Löwdin's projections, In's p orbital along the axis of Vzz holds 0.54 electrons, and the two across it 0.50 each on average. These counts move charge from anions to cations, so they compare only between sites with like neighbours, and to about 0.03 electron. In our tests an imbalance of under 0.2 electron followed the gradient poorly.", "At Cs and O, a coarser mesh of k-points may change the gradient by up to a quarter, or by 0.04 × 10²¹ V/m² where it is small.", "Where the asymmetry is near 1, Vzz's sign and axis say little.", "The remaining notes are on the crystal's structure and ground state.", "Learned potentials relaxed some other structures of this formula and put them higher, and DFT didn't calculate them, so one may still be lower.", "The ground state's bands, in r²SCAN+rVV10, touch or overlap only slightly, and that functional can close a real gap."]}, "run_times": {"this_property": ["r²SCAN+rVV10 single point with electric field gradients, 2 runs (12 atoms): 18 s (600 k-points) and 20 s (300 k-points) on 16 vCPUs.", "r²SCAN+rVV10 single point (12 atoms, 300 k-points): 10 s on 16 vCPUs (AMD EPYC).", "Together these used 13 vCPU-minutes."]}}